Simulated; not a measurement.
{"formula": "Hf2NbIr", "space_group": "P4/mmm", "property": "electric field gradients and quadrupole couplings", "method": {"name": "r²SCAN", "program": "dft", "known_error": "These runs use the DFT code's usual PAW data, as the ground state did."}, "notes": ["The gradients are for atoms at rest. Vzz is the tensor's principal value of largest size. A coupling is the size of eQVzz/h, for the isotope's tabulated quadrupole moment Q (Stone, IAEA, INDC(NDS)-0833, 2021).", "Spin–orbit coupling is left out, which can move the gradients at and beside Hf and Ir. In our tests it moved some heavy elements' by next to nothing, and Bi's in Bi₂Se₃ by over half.", "The gradients are those of the magnetic state, whose order, uneven filling of the orbitals or slight distortion can give a site a gradient or an asymmetry that the structure's symmetry forbids. Where it makes a site's atoms differ, the largest is given. An NQR line leaves out the hyperfine field of that order, which would split it."], "caution": "Some of these results are doubtful; see the notes after them.", "values": {"sites": {"Hf": {"Vzz_1e21_V_per_m2": 3.15, "asymmetry": 0.0, "isotope": "177Hf", "quadrupole_coupling_size_MHz": 257, "highest_NQR_line_MHz": 55.1}, "Nb": {"Vzz_1e21_V_per_m2": 8.14, "asymmetry": 0.0, "isotope": "93Nb", "quadrupole_coupling_size_MHz": 62.9, "highest_NQR_line_MHz": 10.5}, "Ir": {"Vzz_1e21_V_per_m2": -20.3, "asymmetry": 0.0, "Vzz_axis": "along c", "isotope": "191Ir", "quadrupole_coupling_size_MHz": 401, "highest_NQR_line_MHz": 200}}}, "structure": {"cell": {"a": 3.281, "c": 6.884}, "sites": [["Hf", "2g", 0, 0, 0.2646], ["Nb", "1c", 0.5, 0.5, 0], ["Ir", "1d", 0.5, 0.5, 0.5]], "relaxed_in": "r²SCAN", "starting_structure": "a calculated one from the Alexandria database"}, "ground_state": {"method": "r²SCAN", "program": "dft", "energy_above_hull_meV_per_atom": 97, "magnetic_order": "antiferromagnetic", "kind_of_order_is_decided_in_this_method": false}, "notes_on_the_results": {"notes": ["By Löwdin's projections in the DFT code, Ir's d orbitals hold 7.99 electrons, and dxy + dx²−y² − (dxz + dyz)/2 − dz² is +0.08, with z along the axis of Vzz. These counts move charge from anions to cations, so they compare only between sites with like neighbours, and to about 0.03 electron. A positive imbalance makes Vzz more positive, but uneven p orbitals, which aren't counted, often outweigh it.", "The gradient at Ir is less sure than the known error says.", "At Hf and Nb, a coarser mesh of k-points may change the gradient by up to a quarter, or by 0.04 × 10²¹ V/m² where it is small.", "The remaining notes are on the crystal's structure and ground state.", "The magnetic order is undecided, since the lowest states are too close to rank with confidence. Only some starts reach its moments, and DFT often gives such a metal moments that the real one lacks, so this one's may not be real."]}, "run_times": {"this_property": ["r²SCAN single point with electric field gradients (8 atoms, 2,592 k-points, spin-polarised): 45 s on 16 vCPUs (AMD EPYC).", "r²SCAN single point with electric field gradients on a coarser k-mesh as a check (8 atoms, 1,200 k-points, spin-polarised): 1.8 min on 4 vCPUs (Intel Xeon).", "r²SCAN single point (8 atoms, 1,372 k-points, spin-polarised): 43 s on 16 vCPUs (AMD EPYC).", "Together these used 31 vCPU-minutes."]}}